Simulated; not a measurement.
{"series": "Crystals of Os with 1 ligand bound by 4 C, 1 ligand bound by 6 C", "what_changes": "the ligands, or the crystal's form", "about": "These values are gathered from the members' own records, and the series may have further members that aren't given here. A pair of members is compared in the methods that have both. The methods disagree on it if two put it in opposite orders, each by more than any stated margin, and it's otherwise too close to tell if one is within that margin. Signs are counted likewise. A percentage is null where the mean size is within the margin. Agreement between methods doesn't show that they're right.", "quantities": [{"quantity": "the static energy of sublimation, in kJ/mol", "methods_and_checks": ["Plane-wave PAW DFT in VASP 6.6.1, at 520 eV, without spin–orbit coupling. rev-vdW-DF2 relaxed the crystal, with its cell and in its starting symmetry unless a mode at Γ proved clearly unstable, and the free molecule. r²SCAN-D4, r²SCAN+rVV10 and, in all but the dearest crystals, PBE0-D4 are single points on those structures. The compound is taken to stay this crystal and to evaporate whole: melting, other crystal forms, the loss of a ligand and decomposition weren't calculated, so a value doesn't show that it can be sublimed. In a check against measurements, rev-vdW-DF2 met our marks for enthalpies and temperatures, but missed our mark for changes between like compounds. They're mostly halides, carbonyls, cyclopentadienyls and β-diketonates, with no amide or alkoxide. Some vibrations, single points and gases' shapes were redone after its first scores. On 69 measured crystals the enthalpy's mean error was 13% in rev-vdW-DF2, 13% in r²SCAN-D4, 19% in r²SCAN+rVV10 and 11% in PBE0-D4, with biases of +8%, +3%, +17% and +3%. Part of that is the measurements', as two of one compound differ by 13% on average, in the 39 that have several. In rev-vdW-DF2 the change between 92 like pairs was off by 14 kJ/mol (81% of its mean size), with the right sign in 40 of the 53 changes of 10 kJ/mol or more. On 29, the kelvins at which a measured pressure is reached were off by 8%, 12%, 8% and 12%, in that order of methods, and the pressures by a mean 1.0, 1.6, 1.0 and 1.7 powers of ten. For the 16 metal-organics, hypothetical packings included, log10 of the calculated pressure over the measured one averaged +1.2, +1.9, +0.1 and +2.4, and 9 M(acac)3's entropies of sublimation were 12 to 20% too high, which r²SCAN+rVV10's high enthalpies offset. Hypothetical packings were off by 24% in 25 enthalpies and 15% in 6 temperatures, in rev-vdW-DF2. The worst temperature, ZrBr4's, was off by -44%."], "members": [{"member": "Os(C6H8)(C6H6) (C6H8 is C1=CCCC=C1; C6H6 is c1ccccc1) in P2_12_12_1, hypothetical, packed as its analogue in COD 7205561", "rev-vdW-DF2": 102.9, "r²SCAN-D4": 93.9, "r²SCAN+rVV10": 108.7, "PBE0-D4": 92.9}, {"member": "Os(C7H10)(C6H6) (C7H10 is CC1=CCCC=C1; C6H6 is c1ccccc1) in P2_12_12_1, hypothetical, packed as its analogue in COD 7205559", "rev-vdW-DF2": 102.1, "r²SCAN-D4": 93.3, "r²SCAN+rVV10": 107.8, "PBE0-D4": 92.8}, {"member": "Os(C7H8)(C6H8) (C7H8 is Cc1ccccc1; C6H8 is C1=CCCC=C1) in P-1, hypothetical, packed as its analogue in COD 7205560", "rev-vdW-DF2": 104.2, "r²SCAN-D4": 95.2, "r²SCAN+rVV10": 110.7, "PBE0-D4": 94.0}, {"member": "Os(cod)(C7H7F) (cod is C1CC=CCCC=C1; C7H7F is Cc1ccc(F)cc1) in P2_1/c, hypothetical, packed as its analogue in COD 4069667", "rev-vdW-DF2": 113.0, "r²SCAN-D4": 104.2, "r²SCAN+rVV10": 122.2, "PBE0-D4": 99.5}, {"member": "Os(cod)(C6H4F2) (cod is C1CC=CCCC=C1; C6H4F2 is Fc1ccc(F)cc1) in P2_12_12_1, hypothetical, packed as its analogue in COD 4069668", "rev-vdW-DF2": 106.3, "r²SCAN-D4": 97.2, "r²SCAN+rVV10": 115.0, "PBE0-D4": 93.2}, {"member": "Os(C10H16)(cod) (C10H16 is C=C[CH-]CCC(C)=C([CH2-])C; cod is C1CC=CCCC=C1) in Pbca, hypothetical, packed as its analogue in COD 7053168", "rev-vdW-DF2": 117.1, "r²SCAN-D4": 104.0, "r²SCAN+rVV10": 123.2, "PBE0-D4": 96.9}, {"member": "Os(cod)(C7H5F3) (cod is C1CC=CCCC=C1; C7H5F3 is FC(F)(F)c1ccccc1) in P2_12_12_1, hypothetical, packed as its analogue in COD 4069666", "rev-vdW-DF2": 111.2, "r²SCAN-D4": 101.4, "r²SCAN+rVV10": 120.7, "PBE0-D4": 97.2}, {"member": "Os(C11H18)(cod) (C11H18 is C=C(CC(C)=C([CH2-])C)[C-](C)C; cod is C1CC=CCCC=C1) in P2_1/c, hypothetical, packed as its analogue in COD 4078693", "rev-vdW-DF2": 126.7, "r²SCAN-D4": 112.4, "r²SCAN+rVV10": 132.8, "PBE0-D4": 104.5}, {"member": "Os(C18H30)(cod) (C18H30 is CCc1c(CC)c(CC)c(CC)c(CC)c1CC; cod is C1CC=CCCC=C1) in P-1, hypothetical, packed as its analogue in COD 7011840", "rev-vdW-DF2": 151.5, "r²SCAN-D4": 131.4, "r²SCAN+rVV10": 156.7, "PBE0-D4": 122.7}], "agreement": {"margin": 2.0, "all methods": {"on_each_member's_sign": {"agree": 9, "disagree": 0}, "on_each_pair's_order": {"agree": 27, "disagree": 1, "too_close_to_tell": 8}}, "r²SCAN-D4 against rev-vdW-DF2": {"on_each_member's_sign": {"agree": 9, "disagree": 0}, "on_each_pair's_order": {"agree": 30, "disagree": 0, "too_close_to_tell": 6}, "mean_difference": -11.3, "mean_absolute_difference_as_percent_of_the_mean_size": 9.9, "mean_absolute_difference_in_changes_between_members_as_percent_of_their_mean_size": 23.4}, "r²SCAN+rVV10 against rev-vdW-DF2": {"on_each_member's_sign": {"agree": 9, "disagree": 0}, "on_each_pair's_order": {"agree": 32, "disagree": 0, "too_close_to_tell": 4}, "mean_difference": 6.98, "mean_absolute_difference_as_percent_of_the_mean_size": 6.1, "mean_absolute_difference_in_changes_between_members_as_percent_of_their_mean_size": 11.2}, "PBE0-D4 against rev-vdW-DF2": {"on_each_member's_sign": {"agree": 9, "disagree": 0}, "on_each_pair's_order": {"agree": 27, "disagree": 1, "too_close_to_tell": 8}, "mean_difference": -15.7, "mean_absolute_difference_as_percent_of_the_mean_size": 13.7, "mean_absolute_difference_in_changes_between_members_as_percent_of_their_mean_size": 44.9}}}, {"quantity": "the temperature at which the crystal's vapour pressure is 133 Pa, in K", "methods_and_checks": ["Plane-wave PAW DFT in VASP 6.6.1, at 520 eV, without spin–orbit coupling. rev-vdW-DF2 relaxed the crystal, with its cell and in its starting symmetry unless a mode at Γ proved clearly unstable, and the free molecule. r²SCAN-D4, r²SCAN+rVV10 and, in all but the dearest crystals, PBE0-D4 are single points on those structures. The compound is taken to stay this crystal and to evaporate whole: melting, other crystal forms, the loss of a ligand and decomposition weren't calculated, so a value doesn't show that it can be sublimed. Every method shares rev-vdW-DF2's harmonic vibrations. The crystal has no thermal expansion or disorder, which overstates the entropy of sublimation and the pressure. The gas is ideal, with one conformer and any mirror image. Above its melting point the real pressure is the liquid's, which is lower. In a check against measurements, rev-vdW-DF2 met our marks for enthalpies and temperatures, but missed our mark for changes between like compounds. They're mostly halides, carbonyls, cyclopentadienyls and β-diketonates, with no amide or alkoxide. Some vibrations, single points and gases' shapes were redone after its first scores. On 69 measured crystals the enthalpy's mean error was 13% in rev-vdW-DF2, 13% in r²SCAN-D4, 19% in r²SCAN+rVV10 and 11% in PBE0-D4, with biases of +8%, +3%, +17% and +3%. Part of that is the measurements', as two of one compound differ by 13% on average, in the 39 that have several. In rev-vdW-DF2 the change between 92 like pairs was off by 14 kJ/mol (81% of its mean size), with the right sign in 40 of the 53 changes of 10 kJ/mol or more. On 29, the kelvins at which a measured pressure is reached were off by 8%, 12%, 8% and 12%, in that order of methods, and the pressures by a mean 1.0, 1.6, 1.0 and 1.7 powers of ten. For the 16 metal-organics, hypothetical packings included, log10 of the calculated pressure over the measured one averaged +1.2, +1.9, +0.1 and +2.4, and 9 M(acac)3's entropies of sublimation were 12 to 20% too high, which r²SCAN+rVV10's high enthalpies offset. Hypothetical packings were off by 24% in 25 enthalpies and 15% in 6 temperatures, in rev-vdW-DF2. The worst temperature, ZrBr4's, was off by -44%."], "members": [{"member": "Os(C6H8)(C6H6) (C6H8 is C1=CCCC=C1; C6H6 is c1ccccc1) in P2_12_12_1, hypothetical, packed as its analogue in COD 7205561", "rev-vdW-DF2": 371.0, "r²SCAN-D4": 336.0, "r²SCAN+rVV10": 394.0, "PBE0-D4": 333.0}, {"member": "Os(C7H10)(C6H6) (C7H10 is CC1=CCCC=C1; C6H6 is c1ccccc1) in P2_12_12_1, hypothetical, packed as its analogue in COD 7205559", "rev-vdW-DF2": 365.0, "r²SCAN-D4": 331.0, "r²SCAN+rVV10": 386.0, "PBE0-D4": 329.0}, {"member": "Os(C7H8)(C6H8) (C7H8 is Cc1ccccc1; C6H8 is C1=CCCC=C1) in P-1, hypothetical, packed as its analogue in COD 7205560", "rev-vdW-DF2": 361.0, "r²SCAN-D4": 328.0, "r²SCAN+rVV10": 386.0, "PBE0-D4": 324.0}, {"member": "Os(cod)(C7H7F) (cod is C1CC=CCCC=C1; C7H7F is Cc1ccc(F)cc1) in P2_1/c, hypothetical, packed as its analogue in COD 4069667", "rev-vdW-DF2": 397.0, "r²SCAN-D4": 364.0, "r²SCAN+rVV10": 431.0, "PBE0-D4": 346.0}], "agreement": {"margin": 5.0, "all methods": {"on_each_member's_sign": {"agree": 4, "disagree": 0}, "on_each_pair's_order": {"agree": 4, "disagree": 0, "too_close_to_tell": 2}}, "r²SCAN-D4 against rev-vdW-DF2": {"on_each_member's_sign": {"agree": 4, "disagree": 0}, "on_each_pair's_order": {"agree": 4, "disagree": 0, "too_close_to_tell": 2}, "mean_difference": -33.8, "mean_absolute_difference_as_percent_of_the_mean_size": 9.0, "mean_absolute_difference_in_changes_between_members_as_percent_of_their_mean_size": 6.1}, "r²SCAN+rVV10 against rev-vdW-DF2": {"on_each_member's_sign": {"agree": 4, "disagree": 0}, "on_each_pair's_order": {"agree": 5, "disagree": 0, "too_close_to_tell": 1}, "mean_difference": 25.8, "mean_absolute_difference_as_percent_of_the_mean_size": 6.9, "mean_absolute_difference_in_changes_between_members_as_percent_of_their_mean_size": 36.0}, "PBE0-D4 against rev-vdW-DF2": {"on_each_member's_sign": {"agree": 4, "disagree": 0}, "on_each_pair's_order": {"agree": 4, "disagree": 0, "too_close_to_tell": 2}, "mean_difference": -40.5, "mean_absolute_difference_as_percent_of_the_mean_size": 10.8, "mean_absolute_difference_in_changes_between_members_as_percent_of_their_mean_size": 40.4}}}]}